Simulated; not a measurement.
{"formula": "LiOH", "space_group": "P4/nmm", "property": "relaxed structure and ground state", "method": {"name": "BLYP", "program": "dft", "in_general": "The crystal is relaxed with density functional theory in a plane-wave PAW code, using BLYP, a GGA functional, with spin. DFT starts from a learned potential's guess (PET-MAD or PET-OMat) where that lies near the starting structure, and from the starting structure too where the guess goes far. A few collinear magnetic orders are tried wherever a moment survives, and the relaxation keeps the starting symmetry unless such an order lowers it. All this is at 0 K, for perfectly ordered crystals, without zero-point energy, spin–orbit coupling, a Hubbard U or long-range dispersion forces."}, "values": {"volume_Å3_per_atom": 10.69, "density_g_per_cm3": 1.24, "formation_energy_eV_per_atom": -1.64, "band_gap_eV": 3.86, "least_direct_gap_eV": 3.86, "magnetic_order": "none"}, "structure": {"origin_choice": 2, "cell": {"a": 3.584, "c": 4.992}, "sites": [["Li", "2a", 0.75, 0.25, 0], ["O", "2c", 0.25, 0.25, 0.1693], ["H", "2c", 0.25, 0.25, 0.3629]], "relaxed_in": "BLYP", "starting_structure": "a measured one from the Crystallography Open Database", "before_relaxation": {"space_group": "P4/nmm", "origin_choice": 2, "cell": {"a": 3.546, "c": 4.334}, "sites": [["Li", "2a", 0.75, 0.25, 0], ["O", "2c", 0.25, 0.25, 0.1941], ["H", "2c", 0.25, 0.25, 0.4072]]}}, "measured": ["Measured at an unlisted temperature: a = 3.546 Å and c = 4.334 Å (Wyckoff, Crystal Structures, volume 1, 1963; COD 9008958). The relaxed volume is 17.7% larger. In the measured cell, the relaxed fractional coordinates put every atom but H within 0.11 Å of its measured place, and every H within 0.20 Å. A measured place of H is often rough, above all where it was found with X-rays, which hardly see H and put it too near the atom that it is bonded to."], "notes_on_the_results": {"notes": ["Relaxed LiOH: space group P4/nmm, 6 atoms in the primitive cell, 10.69 Å³ per atom, 1.24 g/cm³", "Neighbours: Li has 4 O at 1.98 Å [LiO₄, with angles of 100 and 130°]. O has 1 H at 0.97 Å and 4 Li at 1.98 Å. H has 1 O at 0.97 Å. The shortest Li–Li distance is 2.53 Å.", "The strongest bonds, judged by their lengths, form layers, and the shortest contact between those is H–H at 2.88 Å.", "Formation energy: −1.640 eV per atom, from bcc Li (space group Im-3m), O₂ molecules and H₂ molecules.", "Magnetism: no moments survive from a start with parallel spins.", "Band gap (BLYP): 3.86 eV, direct, at Γ."]}, "run_times": {"this_calculation": ["BLYP single point (6 atoms, 192 k-points, spin-polarised): 3 s on 4 vCPUs (AMD EPYC).", "BLYP relaxation, 3 runs (6 atoms): from 3 s (150 k-points, 2 steps) to 4 s (192 k-points, 12 steps) on 4 vCPUs (AMD EPYC), summing to 10 s.", "BLYP single point with band energies, 2 runs (6 atoms, 150 k-points): 2 s (bands at 90 k-points) and 2 s (bands at 3 k-points) on 4 vCPUs (AMD EPYC).", "Together these used 68 vCPU-seconds."]}}